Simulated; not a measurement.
{"formula": "Hf2NiZn3", "space_group": "Pmm2", "property": "electric field gradients and quadrupole couplings", "method": {"name": "r²SCAN", "program": "our DFT code", "known_error": "In our tests on 74 crystals, 83 quadrupole couplings of various elements lay typically 10% from the measured ones, and within 25% four times in five, though small ones can be far off."}, "notes": ["The gradients are for atoms at rest. Vzz is the tensor's principal value of largest size. A coupling is the size of eQVzz/h, for the isotope's tabulated quadrupole moment Q (Stone, IAEA, INDC(NDS)-0833, 2021). A site's number counts its element's sites in the structure's order.", "Spin–orbit coupling is left out, which can move the gradients at and beside Hf. In our tests it moved some heavy elements' by next to nothing, and Bi's in Bi₂Se₃ by over half.", "The gradient at Ni is less sure than the known error says. In our repeats of gradients over 0.3 × 10²¹ V/m² that passed our other checks, our DFT code's and VASP's sizes differed by over a quarter at 17 of 48 sites of Ni and 12 of 44 of Ir, against 4% of all others."], "caution": "Some of these results are doubtful; see the notes after them.", "structure": {"cell": {"a": 3.099, "b": 4.213, "c": 7.314}, "sites": [["Hf", "1a", 0, 0, 0], ["Hf", "1b", 0, 0.5, 0.4514], ["Ni", "1c", 0.5, 0, 0.3097], ["Zn", "1c", 0.5, 0, 0.6418], ["Zn", "1d", 0.5, 0.5, 0.1374], ["Zn", "1d", 0.5, 0.5, 0.8036]], "relaxed_in": "r²SCAN", "starting_structure": "a calculated one from the Alexandria database"}, "values": {"sites": {"Hf1": {"Vzz_1e21_V_per_m2": -20.9, "asymmetry": 0.16, "isotope": "177Hf", "quadrupole_coupling_size_MHz": 1707, "highest_NQR_line_MHz": 365}, "Hf2": {"Vzz_1e21_V_per_m2": -14.6, "asymmetry": 0.46, "isotope": "177Hf", "quadrupole_coupling_size_MHz": 1192, "highest_NQR_line_MHz": 250}, "Ni": {"Vzz_1e21_V_per_m2": 5.09, "asymmetry": 0.06, "isotope": "61Ni", "quadrupole_coupling_size_MHz": 19.9, "highest_NQR_line_MHz": 9.98}, "Zn1": {"Vzz_1e21_V_per_m2": 7.68, "asymmetry": 0.28, "Vzz_axis": "along a", "isotope": "67Zn", "quadrupole_coupling_size_MHz": 22.7, "highest_NQR_line_MHz": 6.69}, "Zn2": {"Vzz_1e21_V_per_m2": 7.07, "asymmetry": 0.49, "Vzz_axis": "along a", "isotope": "67Zn", "quadrupole_coupling_size_MHz": 20.9, "highest_NQR_line_MHz": 6.0}, "Zn3": {"Vzz_1e21_V_per_m2": 5.91, "asymmetry": 0.12, "Vzz_axis": "along a", "isotope": "67Zn", "quadrupole_coupling_size_MHz": 17.4, "highest_NQR_line_MHz": 5.21}}}, "ground_state": {"method": "r²SCAN", "program": "our DFT code", "energy_above_hull_meV_per_atom": 63, "magnetic_order": "none"}, "notes_on_the_results": {"notes": ["At Hf1, Hf2 and Ni, a coarser mesh of k-points may change the gradient by up to a quarter, or by 0.04 × 10²¹ V/m² where it is small."]}, "run_times": {"this_property": ["Our DFT code, r²SCAN single point with electric field gradients (6 atoms, 3,952 k-points): 49 s on 16 vCPUs (Intel Xeon).", "Our DFT code, r²SCAN single point with electric field gradients (6 atoms, 1,980 k-points): 44 s on 4 vCPUs (AMD EPYC).", "Together these used 16 vCPU-minutes."]}}